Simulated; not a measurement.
{"formula": "K2NaInSb2", "space_group": "Cmce", "property": "surface energy and band edges", "of": {"face": "(1 3 0)", "termination": "K, with Sb at 1.02 Å, K at 1.27 Å, NaIn at 2.00 Å, Sb at 2.29 Å, K at 2.54 Å and Sb at 2.98 Å beneath it as cut"}, "method": {"name": "r²SCAN+rVV10 on a slab, with HSE06 for the band edges that are marked so", "program": "dft", "known_error": "In our tests on ten faces, ionisation energies were on average 0.4 eV off in HSE06 and 0.8 in r²SCAN, and up to 1.1 and 1.7 too low (MgO), and seven faces' affinities 0.3 and 0.4 eV off on average, and up to 0.9 and 1.2; the surface energy is untested."}, "notes": ["The cut isn't flat, but goes round some atoms.", "The slab is bare and stoichiometric. A learned potential (PET-OMat) chose its cut and starting positions, from which r²SCAN+rVV10 relaxed it, with its middle held. A reconstruction may have been missed.", "The remaining notes are on the crystal's structure and ground state.", "Without spin–orbit coupling, a narrow gap in r²SCAN+rVV10 of a compound of Sb, Te, Hg or Tl can be too wide as well as too narrow.", "With spin–orbit coupling a gap in r²SCAN+rVV10 is usually too narrow, so it needn't be nearer the real one than the gap without."], "caution": "The crystal's structure or ground state is in some doubt; see the notes after the results.", "values": {"surface_energy_J_per_m2": 0.36, "ionisation_energy_eV": 2.89, "electron_affinity_eV": 1.81, "ionisation_energy_hse06_eV": 3.01, "electron_affinity_hse06_eV": 1.74, "gap_at_face_eV": 1.08, "tensile_surface_stress_averaged_over_directions_N_per_m": 0.2, "outer_atoms_move_out_from_slab_middle_A": {"K": -0.05}}, "structure": {"cell": {"a": 13.997, "b": 16.33, "c": 6.987}, "sites": [["K", "8e", 0.25, 0.1728, 0.25], ["K", "8f", 0, 0.173, 0.7201], ["Na", "8d", 0.3815, 0, 0], ["In", "8d", 0.1326, 0, 0], ["Sb", "8e", 0.25, 0.3941, 0.25], ["Sb", "8f", 0, 0.1058, 0.2059]], "relaxed_in": "r²SCAN+rVV10", "starting_structure": "a calculated one from the Materials Project", "slab": {"atoms": 96, "thickness_A": 20.3, "surface_cell": {"a": 6.99, "b": 22.53, "gamma": 90.0}}}, "ground_state": {"method": "r²SCAN+rVV10", "program": "dft", "energy_above_hull_meV_per_atom": 0, "magnetic_order": "none"}, "notes_on_the_results": {"notes": ["The cut breaks 8.9 K–Sb (3.61 to 3.68 Å), 1.3 In–Sb (2.96 Å) and 1.3 Na–Sb (3.07 Å) bonds per nm², besides 12.7 K–K (4.30 to 4.32 Å), 1.3 K–In (3.70 Å), 1.3 K–Na (3.80 Å) and 1.3 Na–In (3.48 Å) contacts, for the two new faces together.", "The values leave out spin–orbit coupling, which takes the crystal's gap from 1.08 to 0.93 eV, and can move both band edges.", "Another cut of this face gives 0.36 J/m².", "The remaining notes are on the crystal's structure and ground state.", "The ground state's band edges weren't searched for again with spin–orbit coupling, so its gap with that may be too wide."]}, "run_times": {"this_property": ["The learned potential PET-OMat, first guess at the structure, which DFT may not use (24 atoms): 7 s on 4 vCPUs (Intel Xeon).", "The learned potential PET-OMat, screening and relaxations of candidate slabs, 3 runs (at most 128 atoms): from 49 s (1 face) to 5.4 min (13 faces) on 16 vCPUs (AMD EPYC), summing to 7.5 min.", "r²SCAN+rVV10 relaxation in a fixed cell (48 atoms, 6 k-points, cell with vacuum, 4 steps): 2.9 min on 4 vCPUs (Intel Xeon Platinum 8223CL).", "r²SCAN+rVV10 relaxation in a fixed cell, 9 runs (cell with vacuum): from 15 s (24 atoms, 6 k-points, 5 steps) to 93 s (96 atoms, 3 k-points, 6 steps) on 16 vCPUs, summing to 8.7 min.", "r²SCAN+rVV10 single point, 6 runs: from 19 s (24 atoms, 18 k-points) to 97 s (48 atoms, 6 k-points, cell with vacuum) on 4 vCPUs (Intel Xeon), summing to 3.7 min.", "r²SCAN+rVV10 single point, 13 runs: from 9 s (24 atoms, 6 k-points, cell with vacuum) to 52 s (48 atoms, 15 k-points, cell with vacuum) on 16 vCPUs, summing to 7.0 min.", "r²SCAN+rVV10 single point with band energies, 6 runs: from 9 s (24 atoms, 24 k-points, bands at 1 k-point) to 3.5 min (96 atoms, 3 k-points, bands at 10 k-points, cell with vacuum) on 16 vCPUs, summing to 11 min.", "r²SCAN+rVV10 single point with band energies (24 atoms, 12 k-points, bands at 1 k-point): 16 s on 4 vCPUs (Intel Xeon).", "HSE06 single point with band energies (24 atoms, 12 k-points, bands at 4 k-points): 35 s on 32 vCPUs (AMD EPYC).", "HSE06 single point, 5 runs (cell with vacuum): from 61 s (24 atoms, 6 k-points) to 5.1 min (72 atoms, 2 k-points) on 16 vCPUs, summing to 14 min.", "Together these used 13 vCPU-hours.", "These runs were for 5 cuts of its faces together."]}}